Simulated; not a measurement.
{"formula": "FePd6Au2", "space_group": "C2/m", "property": "plasma frequency and Fermi velocity", "method": {"name": "r²SCAN", "program": "The DFT code and BoltzTraP2 26.3.1", "known_error": "In our tests on 28 metals, its plasma frequencies missed the measured ones by 13% in the median and were mostly too high, most of all in the magnets Fe and FeSn, at 1.7 and 2.6 times the measured."}, "notes": ["BoltzTraP2 interpolated the bands from 9434 irreducible k-points. The sums over the Fermi surface are at 300 K, without spin–orbit coupling. The plasma frequency is Drude's, unscreened. All electrons are taken to have one mean free path λ, which isn't calculated. Correlations that make electrons heavier are left out.", "These are the figures of the magnetic order that is given, and can change much with that order.", "The remaining notes are on the crystal's structure and ground state.", "r²SCAN puts the magnetic metals Cr, Fe and Co too low in energy beside many of their compounds, so one that has been made can seem unstable, most of all where that element is among its competing phases.", "r²SCAN can give a metal moments that are too large, or that the real one lacks, and can choose the wrong order."], "structure": {"cell": {"a": 8.744, "b": 3.96, "c": 8.309, "beta": 107.43}, "sites": [["Fe", "2a", 0, 0, 0], ["Pd", "4i", 0.0005, 0, 0.6722], ["Pd", "4i", 0.3346, 0, 0.1074], ["Pd", "4i", 0.335, 0, 0.4446], ["Au", "4i", 0.3343, 0, 0.7793]], "relaxed_in": "r²SCAN", "starting_structure": "a calculated one from the Alexandria database"}, "values": {"plasma_frequency_eV": 4.27, "rms_fermi_velocity_1e5_m_per_s": 4.41, "resistivity_times_mean_free_path_1e-16_ohm_m2": 15.5, "lowest_plasma_frequency_eV": 3.97, "highest_plasma_frequency_eV": 4.69, "resistivity_times_mean_free_path_along_best_axis_1e-16_ohm_m2": 14.4, "resistivity_times_mean_free_path_along_worst_axis_1e-16_ohm_m2": 17.8, "spin_polarisation_of_current_percent": 55}, "ground_state": {"method": "r²SCAN", "program": "dft", "energy_above_hull_meV_per_atom": 19, "magnetic_order": "ferromagnetic"}, "notes_on_the_results": {"notes": ["The plasma frequency is 4.69 eV at 16° from c, 4.12 along b and 3.97 at 16° from the normal to the bc plane, with a root mean square of 4.27.", "The resistivity times λ is 14.4 × 10⁻¹⁶ Ω m² along b, 14.6 at 16° from c and 17.8 at 16° from the normal to the bc plane, with a harmonic mean of 15.5.", "The mean plasma frequency is 3.76 eV for the majority spin and 2.02 eV for the minority spin, which add in squares. In these sums the two spins have 0.13 and 0.41 states per eV and atom, with root-mean-square velocities of 7.85 and 2.41 × 10⁵ m/s. With one relaxation time, the current's spin polarisation is 55%, in favour of the majority spin."]}, "run_times": {"this_property": ["r²SCAN single point with band energies, 40 runs (9 atoms, 784 k-points, spin-polarised): from 36 s (bands at 399 k-points) to 65 s (bands at 429 k-points) on 16 vCPUs, summing to 29 min.", "BoltzTraP2, band interpolation and Boltzmann transport, 3 runs (9 atoms): from 33 s (15 bands, 164 irreducible k-points) to 39 s (16 bands, 1,214 irreducible k-points) on 4 vCPUs (AMD EPYC), summing to 1.8 min.", "BoltzTraP2, band interpolation and Boltzmann transport, 2 runs (9 atoms, 16 bands): 55 s (3,588 irreducible k-points) and 5.0 min (9,434 irreducible k-points) on 32 vCPUs (AMD EPYC).", "Together these used 11 vCPU-hours."]}}